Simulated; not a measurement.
{"formula": "HgZn3S4", "space_group": "P-43m", "property": "Seebeck coefficient against doping and temperature", "of": {"carriers": "electrons"}, "method": {"name": "Boltzmann equation at a constant relaxation time, on HSE06's bands with spin–orbit coupling, as our own script fitted them to its levels and r²SCAN's", "program": "The DFT code and BoltzTraP2 26.3.1", "known_error": "In our only tests with gaps over 1 eV in r²SCAN, on three oxides and TiCoSb, whose gaps reach 2.2 eV, it fell short of all 14 measured coefficients, typically by a third."}, "notes": ["BoltzTraP2 interpolated the bands from 112 k-points that symmetry leaves distinct, and misses further points near the edges by about 2 meV.", "Each mass is that of one parabolic band with as many electrons and the same conductivity or Seebeck coefficient.", "While one sign of carrier conducts, the coefficient depends on how the relaxation time changes with energy, and not on its length. The second set of values has scattering in proportion to the density of states, which in doped crystals missed measurements by more, nearly always falling short, and sometimes had the wrong sign.", "The highest power factor is sought among the dopings of 10¹⁷ to 10²¹ per cm³ that give the coefficient the carriers' own sign, and leave the Fermi level within 0.5 eV of the gap.", "Doping only moves the Fermi level in the static crystal's bands, which is crude at 10²¹ per cm³. Phonon drag and polarons are left out, and whether the crystal can be so doped or so heated isn't calculated.", "The remaining notes are on the crystal's structure and ground state.", "The gap in r²SCAN is typically 20 to 30% too narrow, by our tests."], "caution": "Some of these results are doubtful; see the notes after them.", "structure": {"cell": {"a": 5.52}, "sites": [["Hg", "1a", 0, 0, 0], ["Zn", "3c", 0, 0.5, 0.5], ["S", "4e", 0.2644, 0.2644, 0.2644]], "relaxed_in": "r²SCAN", "starting_structure": "a calculated one from the Alexandria database"}, "values": {"net_doping_per_cm3": [1e+18, 1e+19, 1e+20, 1e+21], "seebeck_coefficient_microvolt_per_K": {"300 K": [-274, -107, -28, null], "600 K": [-364, -178, -56, null], "900 K": [-419, -228, -82, null]}, "seebeck_coefficient_with_scattering_by_density_of_states_microvolt_per_K": {"300 K": [-225, -72, -11, null], "600 K": [-311, -131, -23, null], "900 K": [-362, -174, -37, null]}, "conductivity_over_relaxation_time_1e18_per_ohm_m_s": {"300 K": [0.15, 1.5, 12, null], "600 K": [0.14, 1.4, 11, null], "900 K": [0.14, 1.3, 11, null]}, "fermi_level_above_the_conduction_band_bottom_eV": {"300 K": [-0.01, 0.09, 0.38, null], "600 K": [-0.09, 0.06, 0.37, null], "900 K": [-0.18, 0.02, 0.35, null]}, "conductivity_mass_in_electron_masses": {"300 K": [0.19, 0.19, 0.24, null], "600 K": [0.2, 0.2, 0.25, null], "900 K": [0.21, 0.21, 0.26, null]}, "seebeck_mass_in_electron_masses": {"300 K": [0.18, 0.18, 0.2, null], "600 K": [0.18, 0.18, 0.2, null], "900 K": [0.19, 0.19, 0.21, null]}, "highest_power_factor_over_relaxation_time_1e10_W_per_m_K2_s": {"300 K": 1.7, "600 K": 4.6, "900 K": 8.3}, "doping_at_that_power_factor_per_cm3": {"300 K": 7e+18, "600 K": 2e+19, "900 K": 4e+19}, "seebeck_coefficient_at_that_power_factor_microvolt_per_K": {"300 K": -130, "600 K": -136, "900 K": -135}, "gap_of_these_bands_eV": 2.36}, "ground_state": {"method": "r²SCAN", "program": "dft", "energy_above_hull_meV_per_atom": 25, "magnetic_order": "none"}, "notes_on_the_results": {"notes": ["The bands are r²SCAN's, corrected by a fit to HSE06's own levels at 44 k-points. Near the edges the fit misses a point that is left out of it by about 2 meV, on average.", "The bands have a gap of 2.36 eV, against a gap of 1.72 eV in r²SCAN with spin–orbit coupling.", "Within 0.3 eV of their bottom, the conduction bands have minima at Γ (one valley).", "A null Seebeck coefficient at one doping is where the Fermi level would lie over 0.5 eV beyond the gap, which wasn't calculated."]}, "run_times": {"this_property": ["r²SCAN+SOC single point with band energies, 3 runs (8 atoms, 54 k-points): from 10 s (bands at 2 k-points) to 20 s (bands at 19 k-points) on 4 vCPUs (AMD EPYC), summing to 44 s.", "r²SCAN+SOC single point with band energies, 2 runs (8 atoms, 54 k-points): 12 s (bands at 62 k-points) and 15 s (bands at 59 k-points) on 16 vCPUs (AMD EPYC).", "Gaussian-process model of a hybrid's correction to the bands, 3 runs: 2 s each on 4 vCPUs (Intel Xeon), summing to 6 s.", "HSE06+SOC single point with band energies, 2 runs (8 atoms, 32 k-points, light settings): 72 s (bands at 17 k-points) and 96 s (bands at 21 k-points) on 16 vCPUs (AMD EPYC).", "BoltzTraP2, band interpolation and Boltzmann transport (8 atoms, 14 bands, 112 irreducible k-points): 8 s on 4 vCPUs (Intel Xeon).", "BoltzTraP2, band interpolation and search for valleys (8 atoms, 14 bands, 112 irreducible k-points): 7 s on 4 vCPUs (Intel Xeon).", "Together these used 56 vCPU-minutes."]}}